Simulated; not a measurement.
{"pair": "F–Pb", "atomic_numbers": [9, 82], "series": ["Short-range repulsion between F and another atom", "Short-range repulsion between Pb and another atom"], "about": "The energy of two neutral atoms as they're pushed together, over that of the separate atoms in the same method. It sets how an ion scatters and slows in plasma etching, sputtering and implantation. Each value is that of the lowest electronic state found with the nuclei at rest. A real collision can be too fast to stay in that state, and can eject electrons, and in a solid the neighbours change the last few eV.", "method": "All-electron calculations in PySCF, spin-unrestricted, with scalar relativity (spin-free X2C), Gaussian nuclei, density fitting and no spin–orbit coupling. The basis is Dyall's uncontracted all-electron triple-zeta one, to which we added even-tempered diffuse functions, and d and f functions in its gaps. It has no counterpoise correction. Of the functionals, r²SCAN is the main one, and only ωB97M-V has a term for dispersion.", "search": "At each distance r²SCAN searched the spins and the numbers of filled σ, π, δ and φ orbitals, in the like double-zeta basis, with real orbitals and the symmetry C2v. It moved one electron at a time, tried the neighbouring distances' configurations and orbitals, and tried opposite spins on the two atoms. The other methods ranked up to twelve of its configurations within 2 eV of its lowest, in that basis. Its own lowest few and each of theirs were then run in the triple-zeta basis, where each method gives its lowest. They all start from r²SCAN's orbitals, so they can miss a state that it puts higher or lacks, as where Hartree–Fock would part the two spins further, or slide into another of the same symmetry. No solution's stability was tested, so one may be a saddle point, and too high. For each free atom, up to eight within 2 eV were run in every method. A d-block atom was also run from every high-spin filling of its s and d orbitals, and of their hybrids. Under about 100 eV, Hartree–Fock then made a like search of its own for the pair, and gives the lower of its two results. MP2 and CCSD(T) weren't run on that search's states.", "correlated_methods": "CCSD(T) is unrestricted MP2 in the triple-zeta basis, plus the difference between CCSD(T) and MP2 in the double-zeta one, without its highest empty orbitals. For the pair it's the lowest over the configurations that are lowest in r²SCAN, ωB97M-V or MP2. A run with an amplitude over 0.6 has broken down, and isn't counted, for the pair or for an atom. CCSD(T) also needs the same Hartree–Fock determinant in both bases. So under 100 eV it isn't given where a jump in the difference between their MP2 correlation energies suggests otherwise, as at about 0.2% of points. MP2 and CCSD(T) correlate the outer 27 of the 91 electrons, and are given only at distances where a gap still lies between those and the rest. In MP2 tests of four heavy pairs that freeze shallow shells, that raised the repulsion by up to 4% at 20 to 110 eV, and by up to 16% at a few eV.", "formulas": "ZBL, Kr–C and Molière aren't calculations of this pair. They're the general screened Coulomb formulas that simulators of sputtering and implantation use, with the last two on Firsov's screening length, as in SDTrimSP's manual (Mutzke et al., report IPP 2019-02).", "numerical_checks": "A sample of 89 pairs was searched again, about twice as widely. Atoms with open d shells are the hardest to search, and there is one such atom in 39 of those pairs, and two in 14. Of the sample's 1845 distances, the second search was over 0.05 eV lower at 5 (at worst by 0.08 eV, for Mg–La at 2.2 Å, or 4% of its energy of 2.11 eV), and the first at 4 (at worst by 0.12 eV, for Br–Zr at 2 Å, or 7.1% of its energy of -1.67 eV). At 24 test geometries of 12 pairs, a much finer grid, exact integrals on the same density, and dropping fewer nearly dependent functions each moved r²SCAN's repulsion by at most 0.004 eV, and at most 0.7%.", "lab_check": "This sort of pair hasn't been checked against measurements, which we have only for pairs of noble gases. Pairs of noble gases missed our check against 26 curves of 14 pairs, which were fitted to the scattering of fast beams between 1954 and 1974, and mostly come from one review (Leonas, Sov. Phys. Usp. 15, 266 (1973)). At the middles of those curves, from 0.4 to 78 eV, r²SCAN's closest approach is off by a mean 5.4% (the mark was 5%, the signed mean is +3.7% and the worst 13%), CCSD(T)'s by 5.4% and the ZBL formula's by 9.7%. In its changes between pairs, of a mean 0.61 Å, r²SCAN is off by 21% (the mark was a third), with the right sign in 219 of the 222 over 0.1 Å.", "doubts": ["All the methods lack spin–orbit coupling, which is strong in Pb. In rough tests of six pairs with W, Pt, Pb or Bi (smeared r²SCAN without spin, in the double-zeta basis), it raised the repulsion by 8 to 48% at 2 to 5 eV, and moved it by up to 5% near 35 eV, and by at most 0.6% over 200 eV. So the last few eV are probably too low, and the free atom's spin needn't be the real one's."], "free_atoms_in_r²SCAN": {"F": {"spin": 1, "highest_filled_level_eV": -10.77}, "Pb": {"spin": 2, "highest_filled_level_eV": -4.2}}, "energies_eV": [{"distance_Å": 0.25, "r²SCAN": 7158.1, "LDA": 7145.5, "PBE0": 7156.4, "ωB97M-V": 7159.1, "Hartree–Fock": 7166.3, "ZBL": 7717.8, "Kr–C": 7161.1, "Molière": 7218.9}, {"distance_Å": 0.3, "r²SCAN": 4613.4, "LDA": 4603.4, "PBE0": 4611.8, "ωB97M-V": 4613.8, "Hartree–Fock": 4618.1, "ZBL": 5004.5, "Kr–C": 4638.8, "Molière": 4858.5}, {"distance_Å": 0.35, "r²SCAN": 3115.4, "LDA": 3106.5, "PBE0": 3114.1, "ωB97M-V": 3115.9, "Hartree–Fock": 3120.1, "MP2": 3116.2, "CCSD(T)": 3116.8, "ZBL": 3387.2, "Kr–C": 3130.5, "Molière": 3420.8}, {"distance_Å": 0.4, "r²SCAN": 2187.7, "LDA": 2179.6, "PBE0": 2186.7, "ωB97M-V": 2188.3, "Hartree–Fock": 2192.4, "MP2": 2188.9, "CCSD(T)": 2189.4, "ZBL": 2370.6, "Kr–C": 2180.1, "Molière": 2485.5}, {"distance_Å": 0.45, "r²SCAN": 1577.1, "LDA": 1569.8, "PBE0": 1576.2, "ωB97M-V": 1577.8, "Hartree–Fock": 1581.5, "MP2": 1578.6, "CCSD(T)": 1579.0, "ZBL": 1704.5, "Kr–C": 1557.1, "Molière": 1847.1}, {"distance_Å": 0.5, "r²SCAN": 1155.5, "LDA": 1149.0, "PBE0": 1154.7, "ωB97M-V": 1156.2, "Hartree–Fock": 1159.4, "MP2": 1157.0, "CCSD(T)": 1157.3, "ZBL": 1252.8, "Kr–C": 1135.7, "Molière": 1395.7}, {"distance_Å": 0.6, "r²SCAN": 644.9, "LDA": 639.1, "PBE0": 644.1, "ωB97M-V": 645.4, "Hartree–Fock": 648.2, "MP2": 645.9, "CCSD(T)": 646.2, "ZBL": 712.8, "Kr–C": 635.6, "Molière": 825.4}, {"distance_Å": 0.7, "r²SCAN": 376.8, "LDA": 372.0, "PBE0": 376.2, "ωB97M-V": 377.2, "Hartree–Fock": 380.7, "MP2": 377.6, "CCSD(T)": 378.0, "ZBL": 427.3, "Kr–C": 374.8, "Molière": 504.1}, {"distance_Å": 0.8, "r²SCAN": 228.8, "LDA": 224.9, "PBE0": 228.3, "ωB97M-V": 229.2, "Hartree–Fock": 232.1, "MP2": 229.4, "CCSD(T)": 229.7, "ZBL": 266.3, "Kr–C": 229.8, "Molière": 314.7}, {"distance_Å": 0.9, "r²SCAN": 143.1, "LDA": 139.7, "PBE0": 142.7, "ωB97M-V": 143.4, "Hartree–Fock": 145.9, "MP2": 143.5, "CCSD(T)": 143.8, "ZBL": 171.0, "Kr–C": 145.1, "Molière": 199.7}, {"distance_Å": 1.0, "r²SCAN": 89.61, "LDA": 86.86, "PBE0": 89.4, "ωB97M-V": 90.14, "Hartree–Fock": 92.4, "MP2": 89.73, "CCSD(T)": 90.3, "ZBL": 112.5, "Kr–C": 93.61, "Molière": 128.3}, {"distance_Å": 1.1, "r²SCAN": 55.68, "LDA": 52.94, "PBE0": 55.37, "ωB97M-V": 55.74, "Hartree–Fock": 58.14, "MP2": 55.41, "CCSD(T)": 55.91, "ZBL": 75.62, "Kr–C": 61.42, "Molière": 83.32}, {"distance_Å": 1.2, "r²SCAN": 32.64, "LDA": 30.37, "PBE0": 32.46, "ωB97M-V": 32.69, "Hartree–Fock": 35.05, "MP2": 32.36, "CCSD(T)": 32.76, "ZBL": 51.77, "Kr–C": 40.82, "Molière": 54.55}, {"distance_Å": 1.3, "r²SCAN": 17.93, "LDA": 16.02, "PBE0": 17.85, "ωB97M-V": 17.98, "Hartree–Fock": 20.08, "MP2": 17.68, "CCSD(T)": 18.01, "ZBL": 36.04, "Kr–C": 27.4, "Molière": 35.96}, {"distance_Å": 1.4, "r²SCAN": 8.673, "LDA": 7.019, "PBE0": 8.663, "ωB97M-V": 8.717, "Hartree–Fock": 10.68, "MP2": 8.45, "CCSD(T)": 8.733, "ZBL": 25.47, "Kr–C": 18.55, "Molière": 23.84}, {"distance_Å": 1.5, "r²SCAN": 2.917, "LDA": 1.445, "PBE0": 2.962, "ωB97M-V": 2.964, "Hartree–Fock": 4.864, "MP2": 2.722, "CCSD(T)": 2.977, "ZBL": 18.26, "Kr–C": 12.63, "Molière": 15.89}, {"distance_Å": 1.6, "r²SCAN": -0.598, "LDA": -1.943, "PBE0": -0.513, "ωB97M-V": -0.549, "Hartree–Fock": 1.345, "MP2": -0.772, "CCSD(T)": -0.532, "ZBL": 13.26, "Kr–C": 8.654, "Molière": 10.64}, {"distance_Å": 1.8, "r²SCAN": -3.867, "LDA": -5.053, "PBE0": -3.732, "ωB97M-V": -3.813, "Hartree–Fock": -1.861, "MP2": -4.01, "CCSD(T)": -3.78, "ZBL": 7.236, "Kr–C": 4.113, "Molière": 4.824}], "closest_approach": {"about": "The turning point of a head-on collision with that energy in the centre-of-mass frame, by interpolating each method's energies.", "values": [{"energy_eV": 1, "distance_Å": {"r²SCAN": 1.548, "LDA": 1.511, "PBE0": 1.55, "ωB97M-V": 1.549, "Hartree–Fock": 1.614, "MP2": 1.543, "CCSD(T)": 1.549, "ZBL": 2.55, "Kr–C": 2.19, "Molière": 2.207}, "formulas'_errors_in_%_of_r²SCAN's_distance": {"ZBL": 64.7, "Kr–C": 41.5, "Molière": 42.6}, "of_the_methods_but_Hartree–Fock": {"spread_in_%_of_r²SCAN's_distance": 2.5, "against_ZBL": "all stop the atoms closer together"}}, {"energy_eV": 3, "distance_Å": {"r²SCAN": 1.498, "LDA": 1.467, "PBE0": 1.499, "ωB97M-V": 1.499, "Hartree–Fock": 1.546, "MP2": 1.494, "CCSD(T)": 1.499, "ZBL": 2.116, "Kr–C": 1.886, "Molière": 1.922}, "formulas'_errors_in_%_of_r²SCAN's_distance": {"ZBL": 41.3, "Kr–C": 25.9, "Molière": 28.3}, "of_the_methods_but_Hartree–Fock": {"spread_in_%_of_r²SCAN's_distance": 2.2, "against_ZBL": "all stop the atoms closer together"}}, {"energy_eV": 10, "distance_Å": {"r²SCAN": 1.382, "LDA": 1.361, "PBE0": 1.382, "ωB97M-V": 1.383, "Hartree–Fock": 1.409, "MP2": 1.379, "CCSD(T)": 1.383, "ZBL": 1.691, "Kr–C": 1.562, "Molière": 1.616}, "formulas'_errors_in_%_of_r²SCAN's_distance": {"ZBL": 22.4, "Kr–C": 13.0, "Molière": 16.9}, "of_the_methods_but_Hartree–Fock": {"spread_in_%_of_r²SCAN's_distance": 1.6, "against_ZBL": "all stop the atoms closer together"}}, {"energy_eV": 30, "distance_Å": {"r²SCAN": 1.215, "LDA": 1.202, "PBE0": 1.214, "ωB97M-V": 1.215, "Hartree–Fock": 1.229, "MP2": 1.213, "CCSD(T)": 1.216, "ZBL": 1.352, "Kr–C": 1.277, "Molière": 1.344}, "formulas'_errors_in_%_of_r²SCAN's_distance": {"ZBL": 11.3, "Kr–C": 5.1, "Molière": 10.6}, "of_the_methods_but_Hartree–Fock": {"spread_in_%_of_r²SCAN's_distance": 1.1, "against_ZBL": "all stop the atoms closer together"}}, {"energy_eV": 100, "distance_Å": {"r²SCAN": 0.977, "LDA": 0.971, "PBE0": 0.976, "ωB97M-V": 0.978, "Hartree–Fock": 0.983, "MP2": 0.977, "CCSD(T)": 0.978, "ZBL": 1.029, "Kr–C": 0.985, "Molière": 1.058}, "formulas'_errors_in_%_of_r²SCAN's_distance": {"ZBL": 5.4, "Kr–C": 0.8, "Molière": 8.3}, "of_the_methods_but_Hartree–Fock": {"spread_in_%_of_r²SCAN's_distance": 0.8, "against_ZBL": "all stop the atoms closer together"}}, {"energy_eV": 300, "distance_Å": {"r²SCAN": 0.745, "LDA": 0.742, "PBE0": 0.744, "ωB97M-V": 0.745, "Hartree–Fock": 0.747, "MP2": 0.745, "CCSD(T)": 0.746, "ZBL": 0.774, "Kr–C": 0.745, "Molière": 0.81}, "formulas'_errors_in_%_of_r²SCAN's_distance": {"ZBL": 3.9, "Kr–C": 0.0, "Molière": 8.8}, "of_the_methods_but_Hartree–Fock": {"spread_in_%_of_r²SCAN's_distance": 0.5, "against_ZBL": "all stop the atoms closer together"}}, {"energy_eV": 1000, "distance_Å": {"r²SCAN": 0.524, "LDA": 0.523, "PBE0": 0.524, "ωB97M-V": 0.524, "Hartree–Fock": 0.525, "MP2": 0.524, "CCSD(T)": 0.524, "ZBL": 0.539, "Kr–C": 0.521, "Molière": 0.563}, "formulas'_errors_in_%_of_r²SCAN's_distance": {"ZBL": 2.8, "Kr–C": -0.5, "Molière": 7.4}, "of_the_methods_but_Hartree–Fock": {"spread_in_%_of_r²SCAN's_distance": 0.3, "against_ZBL": "all stop the atoms closer together"}}, {"energy_eV": 3000, "distance_Å": {"r²SCAN": 0.3551, "LDA": 0.3547, "PBE0": 0.3551, "ωB97M-V": 0.3551, "Hartree–Fock": 0.3553, "MP2": 0.3552, "CCSD(T)": 0.3552, "ZBL": 0.3665, "Kr–C": 0.3557, "Molière": 0.37}, "formulas'_errors_in_%_of_r²SCAN's_distance": {"ZBL": 3.2, "Kr–C": 0.2, "Molière": 4.2}, "of_the_methods_but_Hartree–Fock": {"spread_in_%_of_r²SCAN's_distance": 0.1, "against_ZBL": "all stop the atoms closer together"}}]}, "momentum_transfer_cross_section": {"about": "The classical scattering integral of 1 − cos θ over the impact area, at that energy in the centre-of-mass frame, by our own quadrature. A calculated curve counts only where it's positive, so the pair's attraction is left out. The nuclear stopping is the energy that the moving atom loses to one at rest, integrated over the impact area, and so is that area times half its loss in a head-on collision. It's for the elements' mean masses, and leaves out electronic stopping.", "values": [{"energy_eV": 100, "area_Å²": {"r²SCAN": 3.52, "LDA": 3.46, "PBE0": 3.51, "ωB97M-V": 3.52, "Hartree–Fock": 3.56, "MP2": 3.51, "CCSD(T)": 3.52, "ZBL": 3.94, "Kr–C": 3.59, "Molière": 4.08}, "formulas'_errors_in_%_of_r²SCAN's_area": {"ZBL": 11.9, "Kr–C": 2.0, "Molière": 16.0}, "nuclear_stopping": {"F on Pb": {"energy_in_the_laboratory_eV": 109, "eV_Å²": {"r²SCAN": 59.1, "ZBL": 66.1}}, "Pb on F": {"energy_in_the_laboratory_eV": 1191, "eV_Å²": {"r²SCAN": 644.0, "ZBL": 721.0}}}}, {"energy_eV": 300, "area_Å²": {"r²SCAN": 2.14, "LDA": 2.12, "PBE0": 2.14, "ωB97M-V": 2.14, "Hartree–Fock": 2.15, "MP2": 2.14, "CCSD(T)": 2.14, "ZBL": 2.3, "Kr–C": 2.12, "Molière": 2.49}, "formulas'_errors_in_%_of_r²SCAN's_area": {"ZBL": 7.4, "Kr–C": -0.8, "Molière": 16.6}, "nuclear_stopping": {"F on Pb": {"energy_in_the_laboratory_eV": 328, "eV_Å²": {"r²SCAN": 108.0, "ZBL": 116.0}}, "Pb on F": {"energy_in_the_laboratory_eV": 3572, "eV_Å²": {"r²SCAN": 1180.0, "ZBL": 1260.0}}}}, {"energy_eV": 1000, "area_Å²": {"r²SCAN": 1.1, "LDA": 1.09, "PBE0": 1.1, "ωB97M-V": 1.1, "Hartree–Fock": 1.1, "MP2": 1.1, "CCSD(T)": 1.1, "ZBL": 1.16, "Kr–C": 1.08, "Molière": 1.28}, "formulas'_errors_in_%_of_r²SCAN's_area": {"ZBL": 5.8, "Kr–C": -1.3, "Molière": 16.8}, "nuclear_stopping": {"F on Pb": {"energy_in_the_laboratory_eV": 1092, "eV_Å²": {"r²SCAN": 184.0, "ZBL": 195.0}}, "Pb on F": {"energy_in_the_laboratory_eV": 11906, "eV_Å²": {"r²SCAN": 2010.0, "ZBL": 2130.0}}}}, {"energy_eV": 3000, "area_Å²": {"r²SCAN": 0.535, "LDA": 0.533, "PBE0": 0.535, "ωB97M-V": 0.535, "Hartree–Fock": 0.536, "MP2": 0.535, "CCSD(T)": 0.535, "ZBL": 0.565, "Kr–C": 0.531, "Molière": 0.599}, "formulas'_errors_in_%_of_r²SCAN's_area": {"ZBL": 5.6, "Kr–C": -0.8, "Molière": 12.1}, "nuclear_stopping": {"F on Pb": {"energy_in_the_laboratory_eV": 3275, "eV_Å²": {"r²SCAN": 270.0, "ZBL": 285.0}}, "Pb on F": {"energy_in_the_laboratory_eV": 35719, "eV_Å²": {"r²SCAN": 2940.0, "ZBL": 3100.0}}}}]}, "electronic_states": {"about": "In r²SCAN. The screening is the energy as a share of the bare nuclei's repulsion. The spin is the excess of electrons with one spin over those with the other, or 2S. Where S² is well over S(S + 1), the determinant mixes several spin states, and its spin needn't be the true ground state's. Other methods' spins are given where their lowest configuration's differs. A dipole is positive if the second atom's end is. The next configuration's energy is over the lowest's, and is given only where one that was run lies within 1 eV. It has to differ in its numbers of σ, π, δ or φ electrons, or of doubly filled orbitals.", "values": [{"distance_Å": 0.25, "screening": 0.168, "electrons": "33 σ, 38 π, 16 δ, 4 φ", "spin": 3, "S²": 3.76, "highest_filled_level_eV": -2.51, "dipole_D": -0.69, "next_configuration_eV": 0.59, "starts_tried": 15}, {"distance_Å": 0.3, "screening": 0.13, "electrons": "33 σ, 38 π, 16 δ, 4 φ", "spin": 3, "S²": 3.76, "highest_filled_level_eV": -2.61, "dipole_D": -0.08, "next_configuration_eV": 0.39, "starts_tried": 14}, {"distance_Å": 0.35, "screening": 0.103, "electrons": "33 σ, 38 π, 16 δ, 4 φ", "spin": 1, "S²": 1.76, "highest_filled_level_eV": -3.31, "dipole_D": 0.24, "spin_in_other_methods": {"LDA": 3, "PBE0": 3, "ωB97M-V": 3, "Hartree–Fock": 3, "MP2": 3, "CCSD(T)": 3}, "next_configuration_eV": 0.87, "starts_tried": 11}, {"distance_Å": 0.4, "screening": 0.0823, "electrons": "33 σ, 38 π, 16 δ, 4 φ", "spin": 3, "S²": 3.76, "highest_filled_level_eV": -4.48, "dipole_D": -0.06, "starts_tried": 11}, {"distance_Å": 0.45, "screening": 0.0668, "electrons": "33 σ, 38 π, 16 δ, 4 φ", "spin": 3, "S²": 3.76, "highest_filled_level_eV": -4.89, "dipole_D": 0.65, "starts_tried": 11}, {"distance_Å": 0.5, "screening": 0.0544, "electrons": "33 σ, 38 π, 16 δ, 4 φ", "spin": 3, "S²": 3.76, "highest_filled_level_eV": -4.66, "dipole_D": 1.62, "starts_tried": 11}, {"distance_Å": 0.6, "screening": 0.0364, "electrons": "33 σ, 38 π, 16 δ, 4 φ", "spin": 3, "S²": 3.76, "highest_filled_level_eV": -4.01, "dipole_D": 2.1, "spin_in_other_methods": {"LDA": 1}, "next_configuration_eV": 0.07, "starts_tried": 12}, {"distance_Å": 0.7, "screening": 0.0248, "electrons": "32 σ, 39 π, 16 δ, 4 φ", "spin": 1, "S²": 0.76, "highest_filled_level_eV": -3.14, "dipole_D": -0.91, "spin_in_other_methods": {"Hartree–Fock": 3}, "next_configuration_eV": 0.56, "starts_tried": 10}, {"distance_Å": 0.8, "screening": 0.0172, "electrons": "32 σ, 39 π, 16 δ, 4 φ", "spin": 1, "S²": 0.76, "highest_filled_level_eV": -3.21, "dipole_D": -0.83, "next_configuration_eV": 0.68, "starts_tried": 9}, {"distance_Å": 0.9, "screening": 0.0121, "electrons": "33 σ, 38 π, 16 δ, 4 φ", "spin": 3, "S²": 3.76, "highest_filled_level_eV": -2.93, "dipole_D": -3.93, "spin_in_other_methods": {"LDA": 1, "PBE0": 1, "ωB97M-V": 1, "MP2": 1, "CCSD(T)": 1}, "next_configuration_eV": 0.03, "starts_tried": 13}, {"distance_Å": 1.0, "screening": 0.00843, "electrons": "33 σ, 38 π, 16 δ, 4 φ", "spin": 3, "S²": 3.76, "highest_filled_level_eV": -4.15, "dipole_D": -3.62, "starts_tried": 13}, {"distance_Å": 1.1, "screening": 0.00576, "electrons": "34 σ, 37 π, 16 δ, 4 φ", "spin": 1, "S²": 0.76, "highest_filled_level_eV": -3.67, "dipole_D": -4.63, "spin_in_other_methods": {"Hartree–Fock": 3}, "next_configuration_eV": 0.0, "starts_tried": 13}, {"distance_Å": 1.2, "screening": 0.00369, "electrons": "34 σ, 37 π, 16 δ, 4 φ", "spin": 1, "S²": 0.76, "highest_filled_level_eV": -3.37, "dipole_D": -3.33, "starts_tried": 10}, {"distance_Å": 1.3, "screening": 0.00219, "electrons": "34 σ, 37 π, 16 δ, 4 φ", "spin": 1, "S²": 0.76, "highest_filled_level_eV": -3.26, "dipole_D": -2.31, "starts_tried": 9}, {"distance_Å": 1.4, "screening": 0.00114, "electrons": "34 σ, 37 π, 16 δ, 4 φ", "spin": 1, "S²": 0.75, "highest_filled_level_eV": -3.26, "dipole_D": -1.43, "starts_tried": 6}, {"distance_Å": 1.5, "screening": 0.000412, "electrons": "34 σ, 37 π, 16 δ, 4 φ", "spin": 1, "S²": 0.75, "highest_filled_level_eV": -3.34, "dipole_D": -0.62, "starts_tried": 6}, {"distance_Å": 1.6, "screening": -9.01e-05, "electrons": "34 σ, 37 π, 16 δ, 4 φ", "spin": 1, "S²": 0.75, "highest_filled_level_eV": -3.45, "dipole_D": 0.15, "starts_tried": 6}, {"distance_Å": 1.8, "screening": -0.000655, "electrons": "34 σ, 37 π, 16 δ, 4 φ", "spin": 1, "S²": 0.75, "highest_filled_level_eV": -3.73, "dipole_D": 1.62, "starts_tried": 6}]}, "convergence_with_the_basis": [{"distance_Å": 0.35, "r²SCAN_eV": {"double_zeta": 3140.6, "triple_zeta": 3115.4, "quadruple_zeta": 3112.7}, "triple_over_quadruple_in_%": 0.1}, {"distance_Å": 0.7, "r²SCAN_eV": {"double_zeta": 384.0, "triple_zeta": 376.8, "quadruple_zeta": 375.4}, "triple_over_quadruple_in_%": 0.4}, {"distance_Å": 1.2, "r²SCAN_eV": {"double_zeta": 33.09, "triple_zeta": 32.64, "quadruple_zeta": 32.59}, "triple_over_quadruple_in_%": 0.1}, {"distance_Å": 1.5, "r²SCAN_eV": {"double_zeta": 3.064, "triple_zeta": 2.917, "quadruple_zeta": 2.9}, "triple_over_quadruple_in_%": 0.6}], "against_VASP": {"about": "How close VASP's PAW files can come. These are other runs than those above: r²SCAN without spin and with Fermi smearing of 0.3 eV, for the pair and its atoms, so that both codes treat spin and occupations alike. The values are free energies. VASP had its PBE-made files, a cubic box of 11 Å and the stated cutoff. Its error is against PySCF with all electrons, and includes those of its frozen cores, its overlapping spheres, its cutoff and its box, and that of PySCF's basis. The box's reached 3.5% in tests with Cs, at 3 eV. VASP's error is given as a percentage only where the all-electron repulsion is over 3 eV. A null is a run that didn't converge or finish, as VASP's may not where its spheres overlap far.", "values": [{"distance_Å": 0.9, "all_electrons_eV": 142.3, "VASP_eV": {"F and Pb at 400 eV": 71.91, "F and Pb_d at 400 eV": 122.0, "F_h_GW and Pb_sv_GW at 900 eV": 160.2}, "error_in_%": {"F and Pb at 400 eV": -49.5, "F and Pb_d at 400 eV": -14.3, "F_h_GW and Pb_sv_GW at 900 eV": 12.6}}, {"distance_Å": 1.0, "all_electrons_eV": 89.64, "VASP_eV": {"F and Pb at 400 eV": 45.32, "F and Pb_d at 400 eV": 71.4, "F_h_GW and Pb_sv_GW at 900 eV": 97.2}, "error_in_%": {"F and Pb at 400 eV": -49.4, "F and Pb_d at 400 eV": -20.3, "F_h_GW and Pb_sv_GW at 900 eV": 8.4}}, {"distance_Å": 1.1, "all_electrons_eV": 54.91, "VASP_eV": {"F and Pb at 400 eV": 27.6, "F and Pb_d at 400 eV": 41.32, "F_h_GW and Pb_sv_GW at 900 eV": 58.56}, "error_in_%": {"F and Pb at 400 eV": -49.7, "F and Pb_d at 400 eV": -24.7, "F_h_GW and Pb_sv_GW at 900 eV": 6.6}}, {"distance_Å": 1.2, "all_electrons_eV": 31.92, "VASP_eV": {"F and Pb at 400 eV": 16.06, "F and Pb_d at 400 eV": 23.83, "F_h_GW and Pb_sv_GW at 900 eV": 33.39}, "error_in_%": {"F and Pb at 400 eV": -49.7, "F and Pb_d at 400 eV": -25.3, "F_h_GW and Pb_sv_GW at 900 eV": 4.6}}, {"distance_Å": 1.3, "all_electrons_eV": 17.21, "VASP_eV": {"F and Pb at 400 eV": 8.621, "F and Pb_d at 400 eV": 13.29, "F_h_GW and Pb_sv_GW at 900 eV": 17.61}, "error_in_%": {"F and Pb at 400 eV": -49.9, "F and Pb_d at 400 eV": -22.8, "F_h_GW and Pb_sv_GW at 900 eV": 2.4}}, {"distance_Å": 1.4, "all_electrons_eV": 7.942, "VASP_eV": {"F and Pb at 400 eV": 3.767, "F and Pb_d at 400 eV": 6.476, "F_h_GW and Pb_sv_GW at 900 eV": 8.059}, "error_in_%": {"F and Pb at 400 eV": -52.6, "F and Pb_d at 400 eV": -18.5, "F_h_GW and Pb_sv_GW at 900 eV": 1.5}}, {"distance_Å": 1.5, "all_electrons_eV": 2.186, "VASP_eV": {"F and Pb at 400 eV": 0.5, "F and Pb_d at 400 eV": 1.841, "F_h_GW and Pb_sv_GW at 900 eV": 2.25}}, {"distance_Å": 1.6, "all_electrons_eV": -1.328, "VASP_eV": {"F and Pb at 400 eV": -1.777, "F and Pb_d at 400 eV": -1.302, "F_h_GW and Pb_sv_GW at 900 eV": -1.283}}, {"distance_Å": 1.8, "all_electrons_eV": -4.591, "VASP_eV": {"F and Pb at 400 eV": -4.456, "F and Pb_d at 400 eV": -4.52, "F_h_GW and Pb_sv_GW at 900 eV": -4.58}}, {"distance_Å": 2.0, "all_electrons_eV": -5.427, "VASP_eV": {"F and Pb at 400 eV": -5.411, "F and Pb_d at 400 eV": -5.411, "F_h_GW and Pb_sv_GW at 900 eV": -5.435}}]}, "run_times": ["a free atom's levels in PySCF, in r²SCAN and then Hartree–Fock, to choose its frozen core, 2 runs (1 atoms): 3 to 9 s each on 16 vCPUs (AMD EPYC).", "all-electron runs of a free atom in PySCF: a search of its configurations in r²SCAN, and then LDA, PBE0, ωB97M-V, Hartree–Fock, MP2 and CCSD(T), 2 runs (1 atoms): 6 to 93 s each on 16 vCPUs (AMD EPYC).", "all-electron runs of the pair at each distance in PySCF: a search of its configurations in r²SCAN, and then LDA, PBE0, ωB97M-V, Hartree–Fock, MP2 and CCSD(T) (2 atoms): 2,174 s on 32 vCPUs (Intel Xeon).", "a search of the pair's configurations, in all-electron Hartree–Fock in PySCF (2 atoms): 586 s on 16 vCPUs (AMD EPYC).", "all-electron r²SCAN single points without spin in PySCF, of the pair and its atoms (2 atoms): 110 s on 16 vCPUs (AMD EPYC)."]}